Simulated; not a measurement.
{"formula": "NbVMo6", "space_group": "P4/mmm", "property": "relaxed structure and formation energy", "method": {"name": "r²SCAN", "program": "dft", "known_error": "On alloys and other crystals with few anions or none in our tests, it missed measured formation enthalpies by 0.05 eV per atom and volumes by 1.5% on average. Its competing phases and elements may have used any of our builds. Put on one zero, their energies agreed within 0.13 meV per atom in nine of ten, but about one magnetic run in fifty ended in another state."}, "notes": ["A learned potential took the relaxation's first steps, and DFT finished it. No distortion of lower symmetry was looked for, except any that an order of spins or orbitals brings, so the crystal may be unstable against one.", "The hull is built from a list of measured and predicted phases of these elements, in the same method. Most of those were relaxed by a learned potential and then loosely by DFT, which in a few left the potential's cell as it was.", "In our tests the cohesive energies of 22 transition metals missed by 0.4 eV per atom on average, and a compound carries its elements' errors in proportion.", "The states at the Fermi level are averaged over about 0.1 eV.", "A label such as Mo1 counts that element's sites, in the structure's order.", "The formation energy is relative to bcc Nb, bcc V and bcc Mo."], "structure": {"cell": {"a": 4.448, "c": 6.299}, "sites": [["Nb", "1a", 0, 0, 0], ["V", "1d", 0.5, 0.5, 0.5], ["Mo", "1b", 0, 0, 0.5], ["Mo", "1c", 0.5, 0.5, 0], ["Mo", "4i", 0, 0.5, 0.2547]], "relaxed_in": "r²SCAN", "before_relaxation": {"source": "a calculated one from the Open Quantum Materials Database", "space_group": "P4/mmm", "cell": {"a": 4.467, "c": 6.316}, "sites": [["Nb", "1a", 0, 0, 0], ["V", "1d", 0.5, 0.5, 0.5], ["Mo", "1b", 0, 0, 0.5], ["Mo", "1c", 0.5, 0.5, 0], ["Mo", "4i", 0, 0.5, 0.2551]]}}, "values": {"formation_energy_eV_per_atom": -0.084, "energy_above_hull_meV_per_atom": 15, "cohesive_energy_eV_per_atom": 5.69, "band_gap_eV": 0.0, "states_at_fermi_level_per_eV_per_atom": 0.51, "unenhanced_sommerfeld_coefficient_mJ_per_K2_per_mol_of_atoms": 1.21, "density_g_per_cm3": 9.59, "volume_Å3_per_atom": 15.58, "magnetic_order": "none", "dimensions_of_bonding": 3, "is_polar": false, "nearest_neighbours_Å": {"Mo–Mo": 2.71, "V–Mo": 2.71, "Nb–Mo": 2.74}, "neighbours": {"Nb": "14 Mo (8 at 2.74 and 6 at 3.15 Å)", "V": "14 Mo (8 at 2.71 and 6 at 3.15 Å)", "Mo1": "8 Mo at 2.71 Å, 4 V at 3.15 Å and 2 Nb at 3.15 Å", "Mo2": "8 Mo at 2.74 Å, 4 Nb at 3.15 Å and 2 V at 3.15 Å", "Mo3": "2 V at 2.71 Å, 10 Mo (4 at 2.71 to 2.74 and 6 at 3.09 to 3.21 Å) and 2 Nb at 2.74 Å"}, "lowest_mixture_of_other_formulas": [{"formula": "NbMo2", "space_group": "I4/mmm", "share_of_atoms": 0.375, "formation_energy_eV_per_atom": -0.114, "structure_is_from": "OQMD"}, {"formula": "V2Mo7", "space_group": "P-3m1", "share_of_atoms": 0.375, "formation_energy_eV_per_atom": -0.098, "structure_is_by_analogy": true}, {"formula": "VMo5", "space_group": "Cmmm", "share_of_atoms": 0.25, "formation_energy_eV_per_atom": -0.078, "structure_is_from": "Alexandria"}], "energy_above_that_mixture_meV_per_atom": 15}, "notes_on_the_results": {"notes": ["Another structure of this formula, one from Alexandria in space group Amm2, lies 1 meV per atom below the crystal, which counts as a tie, and has nearly the same volume.", "No lower state came from starting with parallel or opposed spins."]}, "run_times": {"relaxation_and_ground_state": ["The learned potential PET-OMat, first guess at the structure, which DFT may not use (8 atoms): 8 s on 4 vCPUs (AMD EPYC).", "r²SCAN single point, 9 runs: from 12 s (8 atoms, 256 k-points, light settings) to 46 s (16 atoms, 128 k-points, spin-polarised, light settings) on 4 vCPUs (Intel Xeon), summing to 4.0 min.", "r²SCAN single point (16 atoms, 128 k-points, spin-polarised, light settings): 25 s on 16 vCPUs (Intel Xeon).", "r²SCAN relaxation (8 atoms, 294 k-points, 5 steps): 25 s on 4 vCPUs (Intel Xeon).", "r²SCAN relaxation (8 atoms, 720 k-points, 3 steps): 10 s on 16 vCPUs (Intel Xeon).", "r²SCAN single point with band energies (8 atoms, 392 k-points, bands at 186 k-points): 12 s on 4 vCPUs (Intel Xeon).", "Together these used 28 vCPU-minutes."]}}